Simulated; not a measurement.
{"material": "amorphous Y₂O₃ on monolayer WSe₂", "family": "amorphous insulators on monolayer channels", "design": {"channel": "WSe2", "host": "Y", "guest": null, "share": 0.2, "nitrogen": 0}, "what": "band alignment of amorphous Y₂O₃ and monolayer WSe₂, as the mean of 16 stacks", "method": "A stack is periodic, with one perfect trigonal prismatic sheet of 12 formula units between the two faces of a film of the insulator. The film was melted and quenched alone by the learned potential PET-MAD, with every mass set to 25 u, and four hydrogens on each face, which extra anions balance (two H₂O in an oxide). Restraints kept it within 21 Å, the anions apart, and each hydrogen on an anion near its face. That potential, with D3's dispersion, laid the sheet on the film and set the stack's height. Then r²SCAN+rVV10 relaxed its atoms for up to about eight steps at Γ, and r²SCAN at one other k-point lined up the sheet and the film's middle by the potentials at their atoms. The insulator's edges are medians over 6 cells of the glass alone, which PET-MAD quenched and r²SCAN relaxed. They are from PBE0 with 1/ε∞ of exact exchange, in one snapshot of PET-MAD's zero-point and 300 K vibrations. The sheet is cut from the 2H crystal, as r²SCAN+rVV10 relaxes that. Its edges are the free sheet's in HSE06, each moved as spin–orbit coupling moves r²SCAN's. The code is our DFT code, but for the crystal, the spin–orbit shifts and the glass's ε∞, which are VASP's. The optical permittivity is from r²SCAN in VASP.", "check_against_measurements": {"summary": "This method failed its check, against 20 barriers for holes by photoemission on MoS₂ and WS₂ of one or more layers. A change of insulator was 1.31 eV off (root mean square), where 0.5 was allowed and predicting no change gives 1.28. The values were 1.0 eV off, and the worst, one each of TiO₂ and ZnO, 2.5 eV. Three changes of channel on silica were 0.95 eV off, against 0.57. Six conduction edges by internal photoemission were from 0.4 eV too low to 1.4 eV too high. These figures are from before hydrogen was tethered to the anions in the melt. The channel's gap, which the barrier for electrons subtracts, is unchecked, as are the density, the permittivity and the bonds.", "properties": {}}, "caveats": ["The barriers rest on the dipoles of the film's faces, which the potential and the assumed amount of hydrogen set, and the standard errors leave that out. The potential feels no long-range field, and nothing keeps a film unpolarised. So a stack's barriers are for the film's middle, between faces whose own can differ by 2 eV. An insulator that is grown on a sheet may meet it quite differently, and its screening of the sheet's gap isn't included.", "A stack has a gap if r²SCAN gives it over 0.3 eV at its one k-point. The others are averaged in, and the mean is unsound if they are the majority.", "By our own rule, a cell is partly crystallised if its cations' strongest Bragg peak is over half a perfect crystal's. Glassy ones have 0.15 to 0.4 of it, and some lie between.", "The hybrid's gaps of these glasses can miss those of real films by about 2 eV either way. Silica's is 9.9 eV against a measured 8.9 (Afanas'ev and Stesmans, 2000).", "The quick quench leaves defects in some films, such as molecules of water, or silicon with under four anions."], "percent_of_stacks_with_a_gap": 100.0, "channel_gap_ev": 1.763, "values": {"electron_barrier_ev": 2.55, "hole_barrier_ev": 1.151, "insulator_gap_ev": 5.464, "density_g_cm3": 4.997, "optical_permittivity": 3.81}, "standard_errors_of_sampling": {"electron_barrier_ev": 0.093, "hole_barrier_ev": 0.076, "insulator_gap_ev": 0.091, "density_g_cm3": 0.03, "optical_permittivity": 0.018}, "standard_deviation_between_stacks_ev": 0.276, "with_the_glass_edges_from": {"r2scan": {"electron_barrier_ev": 1.886, "hole_barrier_ev": 0.111}, "hse06": {"electron_barrier_ev": 2.156, "hole_barrier_ev": 0.836}, "dielectric_dependent_pbe0_at_rest": {"electron_barrier_ev": 2.534, "hole_barrier_ev": 1.311}}, "partly_crystallised_but_counted_with_the_rest": {"stacks": "6 of 16", "cells_of_the_glass": "3 of 6"}, "estimate_for_four_sheets": {"how": "No such stack was calculated. Four free sheets' edges are placed by the potentials at their outermost sheet's atoms, in the monolayer's line-up. They are from a 6×6 k-mesh, which can widen the gap by about 0.1 eV.", "electron_barrier_ev": 2.666, "hole_barrier_ev": 1.208, "channel_gap_ev": 1.59}, "definitions": "The barrier for holes is the channel's valence edge less the insulator's, and that for electrons is the insulator's conduction edge less the channel's. By our own rule, the glass's valence edge passes over one filled level for every 20 anions, which in oxides usually puts it 0.2 to 0.7 eV under the highest, and with nitrogen can put it further. Its conduction edge passes over up to as many empty levels that are spread over fewer than ten atoms.", "run_times": ["r²SCAN and HSE06 on the channel in our DFT code, 2 runs (3 to 12 atoms): 24 to 45 s each on 16 vCPUs (AMD EPYC, Intel Xeon).", "melt, quench and vibrations of the glass with PET-MAD, 6 runs (100 atoms): 794 to 1,457 s each on 4 vCPUs (AMD EPYC, Intel Xeon).", "r²SCAN relaxation of the glass in our DFT code, 6 runs (100 atoms): 71 to 793 s each on 16 vCPUs (AMD EPYC, Intel Xeon).", "levels of the glass in our DFT code, once with HSE06 and twice with dielectric-dependent PBE0, 6 runs (100 atoms): 268 to 374 s each on 16 vCPUs (AMD EPYC, Intel Xeon).", "melt and quench of the film with PET-MAD, 16 runs (127 atoms): 957 to 2,877 s each on 4 vCPUs (AMD EPYC, Intel Xeon).", "relaxation of the sheet on the film with PET-MAD and D3, 16 runs (163 atoms): 288 to 677 s each on 4 vCPUs (AMD EPYC).", "r²SCAN+rVV10 relaxation of the stack in our DFT code, 16 runs (163 atoms): 70 to 214 s each on 16 vCPUs (AMD EPYC, Intel Xeon)."]}